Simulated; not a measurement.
{"title": "SiH₂Cl₂(g) → SiH₂Cl* + Cl*, at neighbouring atoms of two dimers in one row (bare Ge and bare Sn) on otherwise H-covered Ge(001)-2×1", "sort": "dissociative adsorption", "process": "epitaxy on Ge from the vapour, or its doping, pretreatment or contamination", "equation": "SiH₂Cl₂(g) → SiH₂Cl* + Cl*", "surface": "H-covered Ge(001)-2×1: rows of dimers, eight to a cell. Each dangling bond bears H, except at the reacting site. The site is neighbouring atoms of two dimers in one row (Ge and Sn), which are bare. What it costs to uncover a site isn't counted. In the equation, * marks a group on the surface.", "molecules": ["dichlorosilane"], "series": [{"series": "dissociative adsorption, as the reaction changes (crystal: Ge; face: (001)-2×1; cover of the other sites: H; at neighbouring atoms of two dimers in one row (bare Ge and bare Sn))", "what_changes": "the reaction", "here": "SiH₂Cl₂(g) → SiH₂Cl* + Cl*"}, {"series": "dissociative adsorption, as the site changes (reaction: SiH₂Cl₂(g) → SiH₂Cl* + Cl*; crystal: Ge; face: (001)-2×1; cover of the other sites: H; site's atoms: Ge and Sn)", "what_changes": "the site", "here": "at neighbouring atoms of two dimers in one row (bare Ge and bare Sn)"}], "method": {"slab": "The slab has 7 atomic layers, and was built at the bulk's r²SCAN+rVV10 lattice constants. Its lowest two layers are held, as is the underside's ending of H. The top's reconstruction and cover were chosen, and weren't tested against others. For this record DFT relaxed all but the 64 held atoms of the slab's 158 (SnGe₁₁₁H₄₆), in a periodic cell of 16.00 by 16.00 Å at 90° (2.56 nm²) that is 27.5 Å high.", "dft": "Plane-wave PAW DFT in our DFT code, with a cutoff of 510 eV (around which the plane waves fade out), the single k-point (0.25, 0.25), Gaussian smearing of 0.02 eV and a dipole correction. Each gas is one molecule in a box, at the same cutoff. Structures were converged on r²SCAN+rVV10's own forces, to 0.03 eV/Å unless a doubt says otherwise, by our optimiser, in which a learned potential only chooses the next point. Each energy is then a single point with a search for lower electronic states, magnetic ones included. The values in HSE06-D3(BJ), rev-vdW-DF2 and RPBE are such single points on r²SCAN+rVV10's structures, and not those methods' own minima or saddles. RPBE has no dispersion term, so can put a state that dispersion binds, as it does a large adsorbed molecule, far too high.", "search": "Paths were searched with the potential PET-MAD (PET-MAD-S 1.6, learned from r²SCAN without spin), with D3(BJ) added. From 2 choices of reacting atoms it relaxed 109 poses with the bonds half made, tried to climb from 18 of them to saddles, and drove the bonds from 10 other starts, and found 10 paths, repeats included. The choices were of these sorts: SiH₂Cl goes to the Ge atom and Cl to the Sn atom; SiH₂Cl goes to the Sn atom and Cl to the Ge atom. 5 of the lowest paths were then tried in DFT. The record gives one that runs downhill from the gas if there is one, and otherwise the lowest, preferring those without side reactions. Each saddle has a negative curvature in DFT, and was followed down on both sides. A lower path, or another reaction altogether, may exist. Any barrier between the gas and the path's start wasn't searched for in DFT.", "clusters": "A value “on a cluster” is the slab's in HSE06-D3(BJ), plus the named method's less HSE06-D3(BJ)'s on H16Cl2Ge8SiSn, which is cut from each structure around the reacting atoms, with H on its 12 cut bonds. A gas is its own cluster. Those runs are our DFT code's, all-electron and scalar-relativistic, with the functionals in x2c-TZVPPall with added diffuse functions, and with no counterpoise correction. Whatever the cluster leaves out, such as most of a molecule's binding by dispersion, stays the hybrid's. As a test of the cut, the change from r²SCAN+rVV10 to HSE06-D3(BJ) in the barrier differs by 0.03 eV between cluster and slab, or 5% of that value.", "zero_point_terms": "They are harmonic, from the vibrations of 14 atoms at and around the reacting bonds, with all the others held. Each is for r²SCAN+rVV10's own states, and needn't suit a method whose value is between others.", "warnings": "The optimiser's points go through the program's interface for dynamics, which can warn of a trajectory's energy whenever the search jumps to an unrelated structure. A real change of electronic state at a given structure shows against its single point, and is then listed as a doubt."}, "known_errors": ["This sort of step missed our check against measurements. Against 3 measured activation energies of hydrides' and HCl's sticking on Si(001) and Ge(001), with zero-point terms added and the lowest of our mechanisms for each, r²SCAN+rVV10 was off by 0.33 eV on average (98% of their mean size), and too low in each. On the same structures the error was 0.26 eV (77%) in HSE06-D3(BJ), 0.21 eV (62%) in rev-vdW-DF2, 0.19 eV (57%) in RPBE. An apparent activation energy of sticking is only a rough measure of the saddle's energy from the gas.", "In 94 random steps of this kind, a second search with two to four times the tries found a path more than 0.1 eV lower, or one with no barrier, in 6, where barriers averaged 1.0 eV. Six slower ones hadn't ended, and neither search can find a mechanism that wasn't among its routes.", "On our structures, mostly of non-metals, VASP's single points repeated 133 of r²SCAN+rVV10's barriers to 0.008 eV on average (1% of their mean size), and 159 reaction energies to 0.012 eV (1%). A finer k-mesh moved such values by under 0.01 eV on average (under 1%), and by 0.17 eV at most.", "Energies are electronic ones, extrapolated to no smearing, with no zero-point, thermal or entropy terms and no spin–orbit coupling. They hold for this slab and coverage, and the slab's size wasn't varied for this case."], "reacting_bonds": {"site_and_mechanism": "SiH₂Cl goes to the Ge atom and Cl to the Sn atom", "bonds_to_form": ["Si159–Ge11", "Cl160–Sn15"], "bonds_to_break": ["Si159–Cl160"]}, "outcome": "One saddle was found on the path.", "values": [{"quantity": "barrier", "definition": "The energy of the saddle less that of the adsorbed complex. The path itself starts 0.20 eV above the latter, and no barrier between those two was calculated.", "eV": {"r²SCAN+rVV10": 0.5, "HSE06-D3(BJ)": 0.53, "rev-vdW-DF2": 0.56, "RPBE": 0.41, "ωB97M-V on a cluster": 0.63}, "agreement": "The slab's 3 methods with dispersion span 0.06 eV, or 12% of r²SCAN+rVV10's value.", "zero_point_term_to_add_eV": {"r²SCAN+rVV10": -0.02}}, {"quantity": "saddle's energy from the gas", "definition": "The energy of the saddle less that of the reactants apart. It's negative where the saddle lies below the gas's level.", "eV": {"r²SCAN+rVV10": -0.01, "HSE06-D3(BJ)": -0.15, "rev-vdW-DF2": 0.12, "RPBE": 0.79, "ωB97M-V on a cluster": -0.05}, "agreement": "The slab's 3 methods with dispersion disagree on the sign, and span 0.27 eV.", "zero_point_term_to_add_eV": {"r²SCAN+rVV10": 0.0}}, {"quantity": "reverse barrier", "definition": "The energy of the saddle less that of the path's end.", "eV": {"r²SCAN+rVV10": 1.66, "HSE06-D3(BJ)": 1.72, "rev-vdW-DF2": 1.4, "RPBE": 1.45, "ωB97M-V on a cluster": 1.79}, "agreement": "The slab's 3 methods with dispersion span 0.32 eV, or 19% of r²SCAN+rVV10's value.", "zero_point_term_to_add_eV": {"r²SCAN+rVV10": -0.01}}, {"quantity": "largest rise", "definition": "Each method's own largest rise from one state to a later one, between the reactants and the products, among the states that it calculated. In r²SCAN+rVV10 it's from the adsorbed complex to the saddle.", "eV": {"r²SCAN+rVV10": 0.5, "HSE06-D3(BJ)": 0.53, "rev-vdW-DF2": 0.56, "RPBE": 0.79, "ωB97M-V on a cluster": 0.63}, "agreement": "The slab's 3 methods with dispersion span 0.06 eV, or 12% of r²SCAN+rVV10's value.", "zero_point_term_to_add_eV": {"r²SCAN+rVV10": -0.02}}, {"quantity": "adsorption energy", "definition": "The energy of the adsorbed complex less that of the reactants apart. It's negative where the gas binds, before it reacts. Only places near the reacting sites were searched.", "eV": {"r²SCAN+rVV10": -0.51, "HSE06-D3(BJ)": -0.67, "rev-vdW-DF2": -0.44, "RPBE": 0.38, "ωB97M-V on a cluster": -0.67}, "agreement": "The slab's 3 methods with dispersion agree on the sign, and span 0.23 eV, or 45% of r²SCAN+rVV10's value. RPBE, without dispersion, has the opposite sign to r²SCAN+rVV10.", "zero_point_term_to_add_eV": {"r²SCAN+rVV10": 0.02}}, {"quantity": "reaction energy", "definition": "The energy of the path's end less that of the reactants apart. It's negative where the step releases energy. The product is the minimum in which this path ends, and may not be the lowest.", "eV": {"r²SCAN+rVV10": -1.67, "HSE06-D3(BJ)": -1.87, "rev-vdW-DF2": -1.28, "RPBE": -0.65, "ωB97M-V on a cluster": -1.84}, "agreement": "The slab's 3 methods with dispersion agree on the sign, and span 0.59 eV, or 35% of r²SCAN+rVV10's value. RPBE, without dispersion, has the same sign as r²SCAN+rVV10.", "zero_point_term_to_add_eV": {"r²SCAN+rVV10": 0.01}}], "rate_constants": {"about": "log₁₀ of rates in s⁻¹ over one saddle at one site, by harmonic transition-state theory. Each takes its method's energies, and r²SCAN+rVV10's quantum vibrations of the atoms that the zero-point terms cover, with those under 50 cm⁻¹ raised to that. The spread is that of the methods with dispersion. It isn't the whole error, since tunnelling, other paths, anharmonic motion and the other atoms' entropy are left out. None is given where a barrier is too low for the theory, or from a molecule that the method binds by under 3kT. They haven't been checked against measurements, and aren't rates of growth or etching.", "tables": [{"of": "From the gas over the saddle. It's for a free site and an ideal gas at 1 Torr, and holds while adsorbed molecules mostly desorb again. None is given where they would mostly fill the site.", "rates": [{"celsius": 300, "log10_per_second": {"r²SCAN+rVV10": 0.7, "HSE06-D3(BJ)": 1.9, "rev-vdW-DF2": -0.5, "RPBE": -6.4, "ωB97M-V on a cluster": 1.0}, "spread_in_decades": 2.4}, {"celsius": 400, "log10_per_second": {"r²SCAN+rVV10": 0.8, "HSE06-D3(BJ)": 1.8, "rev-vdW-DF2": -0.2, "RPBE": -5.2, "ωB97M-V on a cluster": 1.1}, "spread_in_decades": 2.0}, {"celsius": 500, "log10_per_second": {"r²SCAN+rVV10": 0.9, "HSE06-D3(BJ)": 1.8, "rev-vdW-DF2": 0.0, "RPBE": -4.4, "ωB97M-V on a cluster": 1.1}, "spread_in_decades": 1.8}]}, {"of": "From the adsorbed complex over the saddle. The molecule can desorb instead, so this doesn't rank gases by how readily they react.", "rates": [{"celsius": 300, "log10_per_second": {"r²SCAN+rVV10": 7.7, "HSE06-D3(BJ)": 7.5, "rev-vdW-DF2": 7.2, "RPBE": null, "ωB97M-V on a cluster": 6.6}, "spread_in_decades": 1.1}, {"celsius": 400, "log10_per_second": {"r²SCAN+rVV10": 8.4, "HSE06-D3(BJ)": 8.2, "rev-vdW-DF2": 7.9, "RPBE": null, "ωB97M-V on a cluster": 7.4}, "spread_in_decades": 1.0}, {"celsius": 500, "log10_per_second": {"r²SCAN+rVV10": 8.8, "HSE06-D3(BJ)": 8.7, "rev-vdW-DF2": 8.4, "RPBE": null, "ωB97M-V on a cluster": 8.0}, "spread_in_decades": 0.8}]}, {"of": "Backwards from the path's end over the saddle.", "rates": [{"celsius": 300, "log10_per_second": {"r²SCAN+rVV10": -2.1, "HSE06-D3(BJ)": -2.6, "rev-vdW-DF2": 0.2, "RPBE": -0.2, "ωB97M-V on a cluster": -3.2}, "spread_in_decades": 3.4}, {"celsius": 400, "log10_per_second": {"r²SCAN+rVV10": 0.1, "HSE06-D3(BJ)": -0.4, "rev-vdW-DF2": 2.0, "RPBE": 1.7, "ωB97M-V on a cluster": -0.9}, "spread_in_decades": 2.9}, {"celsius": 500, "log10_per_second": {"r²SCAN+rVV10": 1.7, "HSE06-D3(BJ)": 1.3, "rev-vdW-DF2": 3.4, "RPBE": 3.1, "ωB97M-V on a cluster": 0.9}, "spread_in_decades": 2.5}]}]}, "states": {"about": "All of these are r²SCAN+rVV10's, unless a key names another method. An atom's number is its place in the cell, and a bonded neighbour is any atom within about 1.3 times the sum of the covalent radii, which at a saddle can be a mere contact. Energies count from the surface before the step, with any arriving gas far away. An imaginary wavenumber is from DFT's curvature along a direction that the optimiser's model gave, so its size is a lower limit. Stiff vibrations are the harmonic ones above 1300 cm⁻¹, of the atoms around the reacting bonds alone. Bader's charges are left out where their basins were doubtful, and on a slab with covalent bonds between like atoms, where their signs can mislead. Löwdin's are on another scale, and are too positive by the electrons that their orbitals miss, as their mean shows. A slab's gap and edges are those of the whole thin slab at its k-points, surface states and underside included, so they aren't the material's own. Those points omit Γ, so they can overstate even the slab's gap, and serve only to compare states. Where a molecule has no bound empty level, its LUMO is a state of its box. The dipole is the whole cell's, and is positive where its positive end is on top.", "in_order": [{"state": "the surface before the step", "is": "a minimum", "stiff_vibrations_per_cm": [2020, 2049], "bonded_neighbours_Å": {"Ge11": "Ge27 2.40, Ge23 2.41, Ge12 2.50", "Sn15": "Ge31 2.71, Ge27 2.72, Ge16 2.77"}, "loewdin_charges_e": {"Ge11": 0.2, "Sn15": 0.08, "mean of all atoms": 0.03}, "gap_eV": {"r²SCAN+rVV10": 0.88, "HSE06-D3(BJ)": 1.23}, "band_edges_from_the_vacuum_eV": {"r²SCAN+rVV10": {"highest_filled": -5.06, "lowest_empty": -4.17}, "HSE06-D3(BJ)": {"highest_filled": -5.19, "lowest_empty": -3.97}}, "dipole_e_Å": 0.15}, {"state": "the arriving gas", "is": "a molecule of SiH₂Cl₂", "lengths_Å": {"Si159–Cl160": 2.04}, "stiff_vibrations_per_cm": [2268, 2280], "bonded_neighbours_Å": {"Si159": "H162 1.47, H163 1.47, Cl160 2.04, Cl161 2.04", "Cl160": "Si159 2.04"}, "loewdin_charges_e": {"Si159": 0.97, "Cl160": -0.24, "mean of all atoms": 0.07}, "homo_lumo_gap_eV": {"r²SCAN+rVV10": 7.38, "HSE06-D3(BJ)": 8.03}}, {"state": "the adsorbed complex", "is": "a minimum off the path, the lowest that was found with the gas whole, which may lie at another site", "energy_eV": -0.51, "lengths_Å": {"Si159–Cl160": 2.08, "Cl160–Ge11": 2.88, "Si159–Ge11": 3.61}, "stiff_vibrations_per_cm": [2017, 2046, 2260, 2291], "bonded_neighbours_Å": {"Ge11": "Ge27 2.42, Ge23 2.43, Ge12 2.50", "Si159": "H162 1.47, H163 1.47, Cl161 2.03, Cl160 2.08", "Cl160": "Si159 2.08"}, "loewdin_charges_e": {"Ge11": 0.2, "Si159": 0.92, "Cl160": -0.16, "mean of all atoms": 0.03}, "gap_eV": {"r²SCAN+rVV10": 1.24, "HSE06-D3(BJ)": 1.6}, "dipole_e_Å": 0.32}, {"state": "the path's start", "is": "a minimum", "energy_eV": -0.31, "lengths_Å": {"Si159–Ge11": 4.05, "Cl160–Sn15": 2.99, "Si159–Cl160": 2.09}}, {"state": "the saddle", "is": "a saddle", "energy_eV": -0.01, "lengths_Å": {"Si159–Ge11": 2.83, "Cl160–Sn15": 2.85, "Si159–Cl160": 2.18}, "angles_deg": {"Cl160–Si159–Ge11": 86, "Si159–Cl160–Sn15": 109}, "imaginary_wavenumber_per_cm": 102, "stiff_vibrations_per_cm": [2035, 2062, 2144, 2192], "bonded_neighbours_Å": {"Ge11": "Ge27 2.47, Ge23 2.49, Ge12 2.54, Si159 2.83", "Sn15": "Ge27 2.59, Ge31 2.62, Ge16 2.67, Cl160 2.85", "Si159": "H162 1.48, H163 1.49, Cl161 2.07, Cl160 2.18, Ge11 2.83", "Cl160": "Si159 2.18, Sn15 2.85"}, "loewdin_charges_e": {"Ge11": -0.1, "Sn15": 0.45, "Si159": 0.81, "Cl160": -0.2, "mean of all atoms": 0.03}, "gap_eV": {"r²SCAN+rVV10": 1.29, "HSE06-D3(BJ)": 1.65}, "dipole_e_Å": 0.0}, {"state": "the path's end", "is": "a minimum", "energy_eV": -1.67, "lengths_Å": {"Si159–Ge11": 2.39, "Cl160–Sn15": 2.38, "Si159–Cl160": 3.8}, "stiff_vibrations_per_cm": [2051, 2065, 2217, 2241], "bonded_neighbours_Å": {"Ge11": "Si159 2.39, Ge27 2.43, Ge23 2.44, Ge12 2.51", "Sn15": "Cl160 2.38, Ge27 2.61, Ge31 2.61, Ge16 2.67", "Si159": "H162 1.48, H163 1.48, Cl161 2.08, Ge11 2.39", "Cl160": "Sn15 2.38"}, "loewdin_charges_e": {"Ge11": -0.05, "Sn15": 0.54, "Si159": 0.66, "Cl160": -0.35, "mean of all atoms": 0.03}, "gap_eV": {"r²SCAN+rVV10": 1.77, "HSE06-D3(BJ)": 2.16}, "dipole_e_Å": -0.09}]}, "structures": {"about": "Positions in Å of the reacting groups and the atoms that hold them, with the vacuum along +z. The slab is periodic in its plane, so two bonded atoms may be printed a cell apart. The minima and saddles are r²SCAN+rVV10's.", "the path's start": "Ge11 8.60 7.91 15.80; Ge12 11.15 7.98 15.40; Sn15 8.81 11.90 15.13; Ge16 11.47 11.98 15.34; Ge23 8.15 6.09 14.13; Ge27 8.07 9.64 14.08; Ge31 8.05 14.14 14.05; Si159 6.29 10.41 18.00; Cl160 8.01 11.60 18.00; Cl161 6.61 8.77 19.15; H162 5.25 11.23 18.61; H163 6.04 10.04 16.59", "the saddle": "Ge11 8.66 8.02 15.63; Ge12 11.19 8.00 15.38; Sn15 8.81 11.88 15.18; Ge16 11.47 11.97 15.35; Ge23 8.13 6.09 14.15; Ge27 8.11 9.72 13.94; Ge31 8.03 14.14 14.11; Si159 6.81 9.12 17.46; Cl160 8.26 10.73 17.73; Cl161 7.02 7.35 18.52; H162 5.83 9.78 18.36; H163 6.14 9.16 16.14", "the path's end": "Ge11 8.72 7.96 15.35; Ge12 11.23 7.99 15.36; Sn15 8.77 11.98 15.43; Ge16 11.44 12.00 15.38; Ge23 8.12 5.98 14.06; Ge27 8.08 9.89 14.02; Ge31 8.07 14.10 14.08; Si159 7.39 8.08 17.34; Cl160 7.99 11.82 17.67; Cl161 6.33 6.30 17.50; H162 8.15 8.27 18.59; H163 6.38 9.14 17.16"}, "run_times": ["relaxations with the learned potential PET-MAD and D3(BJ) (158 atoms): 47 s on 8 vCPUs (AMD EPYC).", "r²SCAN+rVV10 relaxation in our DFT code, with the learned potential PET-MAD choosing the steps, 9 runs (158 to 163 atoms): 155 to 2,002 s each on 16 vCPUs (AMD EPYC, Intel Xeon).", "r²SCAN+rVV10 single point in our DFT code, with a search for lower electronic states, 10 runs (158 to 163 atoms): 281 to 591 s each on 16 vCPUs (AMD EPYC, Intel Xeon, Intel Xeon 6975P-C).", "search for the step's paths with the learned potential PET-MAD and D3(BJ) (163 atoms): 2,579 s on 16 vCPUs (AMD EPYC).", "r²SCAN+rVV10 relaxation of a molecule in our DFT code, with the learned potential PET-MAD choosing the steps (5 atoms): 17 s on 8 vCPUs (AMD EPYC).", "r²SCAN+rVV10 single point of a molecule in our DFT code, with a search for lower electronic states (5 atoms): 21 s on 8 vCPUs (AMD EPYC).", "r²SCAN+rVV10 search for saddles and their ends in our DFT code, with the learned potential PET-MAD choosing the steps (163 atoms): 9,848 s on 16 vCPUs (Intel Xeon).", "rev-vdW-DF2 single point of a molecule in our DFT code, with a search for lower electronic states (5 atoms): 11 s on 8 vCPUs (AMD EPYC).", "RPBE single point of a molecule in our DFT code, with a search for lower electronic states (5 atoms): 7 s on 8 vCPUs (AMD EPYC).", "HSE06-D3(BJ) single point of a molecule in our DFT code, with a search for lower electronic states (5 atoms): 16 s on 8 vCPUs (AMD EPYC).", "rev-vdW-DF2 single point in our DFT code, with a search for lower electronic states (158 atoms): 180 s on 16 vCPUs (AMD EPYC).", "RPBE single point in our DFT code, with a search for lower electronic states (158 atoms): 274 s on 16 vCPUs (Intel Xeon).", "HSE06-D3(BJ) single point in our DFT code, with a search for lower electronic states (158 atoms): 39 s on one H100.", "rev-vdW-DF2 single points on 3 structures in our DFT code, with a search for lower electronic states (163 atoms): 665 s on 16 vCPUs (AMD EPYC).", "RPBE single points on 3 structures in our DFT code, with a search for lower electronic states (163 atoms): 472 s on 16 vCPUs (AMD EPYC).", "HSE06-D3(BJ) single points on 3 structures in our DFT code, with a search for lower electronic states (163 atoms): 125 s on one H100.", "r²SCAN+rVV10 force constants by finite differences in our DFT code, 4 runs (158 to 163 atoms): 2,785 to 5,885 s each on 16 vCPUs (AMD EPYC, AMD EPYC 9755, Intel Xeon).", "r²SCAN+rVV10 force constants by finite differences in our DFT code (5 atoms): 58 s on 8 vCPUs (AMD EPYC).", "single points of a molecule or a capped cluster in HSE06-D3(BJ), ωB97M-V, r²SCAN+rVV10, in a triple-zeta basis, in our DFT code, 2 runs (5 to 23 atoms): 3 to 56 s each on 8 vCPUs (AMD EPYC, Intel Xeon).", "single points of a molecule or a capped cluster in HSE06-D3(BJ), ωB97M-V, r²SCAN+rVV10, in a triple-zeta basis, in our DFT code, 3 runs (28 atoms): 35 to 104 s each on 16 vCPUs (AMD EPYC, Intel Xeon)."]}